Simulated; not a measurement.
{"formula": "Sr2InSbO6", "space_group": "P2_1/c", "property": "shifts of the vibrations at Γ with pressure", "method": {"name": "harmonic modes at Γ, from force constants by perturbation theory in r²SCAN, in cells with 2% less and more volume, with the shape and atoms relaxed", "program": "The DFT code, with our own scripts for the modes and their slopes", "known_error": "In our tests on 14 insulators without moments, half of 62 measured slopes, all under 10 cm⁻¹ per GPa, were met within 0.4, and nine in ten within 1.1."}, "notes": ["A Grüneisen parameter is −d ln ν/d ln V, and a slope is that times the frequency over the bulk modulus, both at zero pressure and 0 K.", "In our tests, two codes' Grüneisen parameters differed by up to 0.15 for lines above 170 cm⁻¹, and mostly by up to 0.4 for those from 90 to 150, and none under 90 was compared. For a line near 90 cm⁻¹ that pressure softens fast, they were −5.9 and −4.4.", "Polar modes are taken at their transverse frequencies.", "The cell's angles change too, so the axes' changes needn't add up to the volume's.", "The values leave out spin–orbit coupling.", "The remaining notes are on the crystal's structure and ground state.", "The gap in r²SCAN is typically 20 to 30% too narrow, by our tests."], "caution": "The crystal's structure or ground state is in some doubt; see the notes after the results.", "structure": {"cell": {"a": 5.736, "b": 5.754, "c": 9.925, "beta": 125.2}, "sites": [["Sr", "4e", 0.2563, 0.0298, 0.75], ["In", "2a", 0, 0, 0], ["Sb", "2d", 0.5, 0, 0.5], ["O", "4e", 0.1901, 0.016, 0.2604], ["O", "4e", 0.2628, 0.7064, 0.0362], ["O", "4e", 0.3338, 0.2258, 0.038]], "relaxed_in": "r²SCAN", "starting_structure": "a calculated one from the Materials Project"}, "values": {"highest_mode_slope_cm-1_per_GPa": 7.3, "highest_mode_gruneisen_parameter": 1.52, "least_gruneisen_parameter_of_modes_from_50_cm-1": 0.77, "modes": [{"frequency_cm-1": 96, "symmetry": "Au", "allowed_in": "infrared", "gruneisen_parameter": 1.4, "slope_cm-1_per_GPa": 0.9, "kinetic_energy_and_motion": "Sr 65%"}, {"frequency_cm-1": 98, "symmetry": "Ag", "allowed_in": "Raman", "gruneisen_parameter": 1.4, "slope_cm-1_per_GPa": 0.9, "kinetic_energy_and_motion": "Sr 78%, O 22%"}, {"frequency_cm-1": 106, "symmetry": "Bu", "allowed_in": "infrared", "gruneisen_parameter": 1.8, "slope_cm-1_per_GPa": 1.3, "kinetic_energy_and_motion": "Sr 76%, In 18%"}, {"frequency_cm-1": 114, "symmetry": "Au", "allowed_in": "infrared", "gruneisen_parameter": 2.0, "slope_cm-1_per_GPa": 1.5, "kinetic_energy_and_motion": "Sr 71%, In 18%"}, {"frequency_cm-1": 115, "symmetry": "Bg", "allowed_in": "Raman", "gruneisen_parameter": 1.5, "slope_cm-1_per_GPa": 1.1, "kinetic_energy_and_motion": "Sr 89%"}, {"frequency_cm-1": 117, "symmetry": "Ag", "allowed_in": "Raman", "gruneisen_parameter": 2.2, "slope_cm-1_per_GPa": 1.6, "kinetic_energy_and_motion": "Sr 51%, O 49%"}, {"frequency_cm-1": 120, "symmetry": "Bu", "allowed_in": "infrared", "gruneisen_parameter": 1.0, "slope_cm-1_per_GPa": 0.8, "kinetic_energy_and_motion": "Sb 39%, In 32%, O 25%"}, {"frequency_cm-1": 129, "symmetry": "Au", "allowed_in": "infrared", "gruneisen_parameter": 1.4, "slope_cm-1_per_GPa": 1.2, "kinetic_energy_and_motion": "Sr 34%, In 29%, Sb 26%"}, {"frequency_cm-1": 137, "symmetry": "Ag", "allowed_in": "Raman", "gruneisen_parameter": 2.5, "slope_cm-1_per_GPa": 2.2, "kinetic_energy_and_motion": "Sr 94%"}, {"frequency_cm-1": 137, "symmetry": "Bg", "allowed_in": "Raman", "gruneisen_parameter": 0.9, "slope_cm-1_per_GPa": 0.8, "kinetic_energy_and_motion": "O 58%, Sr 42%"}, {"frequency_cm-1": 138, "symmetry": "Bg", "allowed_in": "Raman", "gruneisen_parameter": 0.9, "slope_cm-1_per_GPa": 0.8, "kinetic_energy_and_motion": "O 77%, Sr 23%"}, {"frequency_cm-1": 144, "symmetry": "Bu", "allowed_in": "infrared", "gruneisen_parameter": 2.4, "slope_cm-1_per_GPa": 2.2, "kinetic_energy_and_motion": "Sr 60%, In 15%"}, {"frequency_cm-1": 147, "symmetry": "Au", "allowed_in": "infrared", "gruneisen_parameter": 1.0, "slope_cm-1_per_GPa": 0.9, "kinetic_energy_and_motion": "In 46%, Sb 26%, Sr 22%"}, {"frequency_cm-1": 151, "symmetry": "Au", "allowed_in": "infrared", "gruneisen_parameter": 1.6, "slope_cm-1_per_GPa": 1.6, "kinetic_energy_and_motion": "Sr 42%, In 31%, Sb 17%"}, {"frequency_cm-1": 152, "symmetry": "Bg", "allowed_in": "Raman", "gruneisen_parameter": 1.7, "slope_cm-1_per_GPa": 1.7, "kinetic_energy_and_motion": "Sr 56%, O 44%"}, {"frequency_cm-1": 155, "symmetry": "Bu", "allowed_in": "infrared", "gruneisen_parameter": 2.0, "slope_cm-1_per_GPa": 2.1, "kinetic_energy_and_motion": "Sr 59%, In 17%"}, {"frequency_cm-1": 161, "symmetry": "Bg", "allowed_in": "Raman", "gruneisen_parameter": 1.9, "slope_cm-1_per_GPa": 2.0, "kinetic_energy_and_motion": "Sr 77%, O 23%"}, {"frequency_cm-1": 175, "symmetry": "Ag", "allowed_in": "Raman", "gruneisen_parameter": 1.72, "slope_cm-1_per_GPa": 2.0, "kinetic_energy_and_motion": "Sr 66%, O 34%"}, {"frequency_cm-1": 200, "symmetry": "Au", "allowed_in": "infrared", "gruneisen_parameter": 1.65, "slope_cm-1_per_GPa": 2.1, "kinetic_energy_and_motion": "In 34%, O 32%, Sb 32%"}, {"frequency_cm-1": 211, "symmetry": "Bu", "allowed_in": "infrared", "gruneisen_parameter": 1.45, "slope_cm-1_per_GPa": 2.0, "kinetic_energy_and_motion": "In 51%, O 35%"}, {"frequency_cm-1": 213, "symmetry": "Ag", "allowed_in": "Raman", "gruneisen_parameter": 0.83, "slope_cm-1_per_GPa": 1.1, "kinetic_energy_and_motion": "O 95%"}, {"frequency_cm-1": 214, "symmetry": "Bu", "allowed_in": "infrared", "gruneisen_parameter": 1.46, "slope_cm-1_per_GPa": 2.0, "kinetic_energy_and_motion": "In 52%, O 38%"}, {"frequency_cm-1": 218, "symmetry": "Au", "allowed_in": "infrared", "gruneisen_parameter": 1.39, "slope_cm-1_per_GPa": 2.0, "kinetic_energy_and_motion": "O 42%, In 42%"}, {"frequency_cm-1": 219, "symmetry": "Bu", "allowed_in": "infrared", "gruneisen_parameter": 1.9, "slope_cm-1_per_GPa": 2.7, "kinetic_energy_and_motion": "In 36%, O 35%, Sb 20%"}, {"frequency_cm-1": 221, "symmetry": "Au", "allowed_in": "infrared", "gruneisen_parameter": 1.39, "slope_cm-1_per_GPa": 2.0, "kinetic_energy_and_motion": "O 62%, In 27%"}, {"frequency_cm-1": 251, "symmetry": "Ag", "allowed_in": "Raman", "gruneisen_parameter": 1.88, "slope_cm-1_per_GPa": 3.1, "kinetic_energy_and_motion": "O 95%"}, {"frequency_cm-1": 251, "symmetry": "Au", "allowed_in": "infrared", "gruneisen_parameter": 1.0, "slope_cm-1_per_GPa": 1.6, "kinetic_energy_and_motion": "O 77%"}, {"frequency_cm-1": 262, "symmetry": "Au", "allowed_in": "infrared", "gruneisen_parameter": 1.57, "slope_cm-1_per_GPa": 2.7, "kinetic_energy_and_motion": "O 49%, Sb 22%, Sr 15%"}, {"frequency_cm-1": 270, "symmetry": "Bu", "allowed_in": "infrared", "gruneisen_parameter": 0.9, "slope_cm-1_per_GPa": 1.6, "kinetic_energy_and_motion": "O 69%, Sb 22%"}, {"frequency_cm-1": 273, "symmetry": "Bu", "allowed_in": "infrared", "gruneisen_parameter": 0.86, "slope_cm-1_per_GPa": 1.5, "kinetic_energy_and_motion": "O 71%, Sb 20%"}, {"frequency_cm-1": 276, "symmetry": "Bg", "allowed_in": "Raman", "gruneisen_parameter": 1.76, "slope_cm-1_per_GPa": 3.2, "kinetic_energy_and_motion": "O 90%"}, {"frequency_cm-1": 316, "symmetry": "Au", "allowed_in": "infrared", "gruneisen_parameter": 0.83, "slope_cm-1_per_GPa": 1.7, "kinetic_energy_and_motion": "O 63%, Sb 36%"}, {"frequency_cm-1": 320, "symmetry": "Ag", "allowed_in": "Raman", "gruneisen_parameter": 0.77, "slope_cm-1_per_GPa": 1.6, "kinetic_energy_and_motion": "O 99%"}, {"frequency_cm-1": 326, "symmetry": "Au", "allowed_in": "infrared", "gruneisen_parameter": 1.51, "slope_cm-1_per_GPa": 3.2, "kinetic_energy_and_motion": "O 73%, Sb 18%"}, {"frequency_cm-1": 329, "symmetry": "Bu", "allowed_in": "infrared", "gruneisen_parameter": 1.21, "slope_cm-1_per_GPa": 2.6, "kinetic_energy_and_motion": "O 58%, Sb 30%"}, {"frequency_cm-1": 345, "symmetry": "Bu", "allowed_in": "infrared", "gruneisen_parameter": 1.28, "slope_cm-1_per_GPa": 2.9, "kinetic_energy_and_motion": "O 76%, Sb 21%"}, {"frequency_cm-1": 353, "symmetry": "Bu", "allowed_in": "infrared", "gruneisen_parameter": 1.24, "slope_cm-1_per_GPa": 2.9, "kinetic_energy_and_motion": "O 71%, Sb 25%"}, {"frequency_cm-1": 359, "symmetry": "Bg", "allowed_in": "Raman", "gruneisen_parameter": 1.02, "slope_cm-1_per_GPa": 2.4, "kinetic_energy_and_motion": "O 98%"}, {"frequency_cm-1": 366, "symmetry": "Bu", "allowed_in": "infrared", "gruneisen_parameter": 0.78, "slope_cm-1_per_GPa": 1.9, "kinetic_energy_and_motion": "O 74%, Sb 18%"}, {"frequency_cm-1": 383, "symmetry": "Bg", "allowed_in": "Raman", "gruneisen_parameter": 0.87, "slope_cm-1_per_GPa": 2.2, "kinetic_energy_and_motion": "O 99%"}, {"frequency_cm-1": 390, "symmetry": "Au", "allowed_in": "infrared", "gruneisen_parameter": 0.93, "slope_cm-1_per_GPa": 2.4, "kinetic_energy_and_motion": "O 75%, Sb 18%"}, {"frequency_cm-1": 404, "symmetry": "Ag", "allowed_in": "Raman", "gruneisen_parameter": 1.01, "slope_cm-1_per_GPa": 2.7, "kinetic_energy_and_motion": "O 100%"}, {"frequency_cm-1": 409, "symmetry": "Ag", "allowed_in": "Raman", "gruneisen_parameter": 1.04, "slope_cm-1_per_GPa": 2.8, "kinetic_energy_and_motion": "O 100%"}, {"frequency_cm-1": 436, "symmetry": "Bg", "allowed_in": "Raman", "gruneisen_parameter": 1.05, "slope_cm-1_per_GPa": 3.0, "kinetic_energy_and_motion": "O 100%"}, {"frequency_cm-1": 453, "symmetry": "Au", "allowed_in": "infrared", "gruneisen_parameter": 0.93, "slope_cm-1_per_GPa": 2.8, "kinetic_energy_and_motion": "O 82%"}, {"frequency_cm-1": 515, "symmetry": "Bg", "allowed_in": "Raman", "gruneisen_parameter": 2.44, "slope_cm-1_per_GPa": 8.2, "kinetic_energy_and_motion": "O 100%; stretches Sb–O"}, {"frequency_cm-1": 516, "symmetry": "Ag", "allowed_in": "Raman", "gruneisen_parameter": 2.46, "slope_cm-1_per_GPa": 8.3, "kinetic_energy_and_motion": "O 100%; stretches Sb–O"}, {"frequency_cm-1": 517, "symmetry": "Ag", "allowed_in": "Raman", "gruneisen_parameter": 2.44, "slope_cm-1_per_GPa": 8.2, "kinetic_energy_and_motion": "O 100%; stretches Sb–O"}, {"frequency_cm-1": 625, "symmetry": "Bu", "allowed_in": "infrared", "gruneisen_parameter": 1.93, "slope_cm-1_per_GPa": 7.9, "kinetic_energy_and_motion": "O 93%; stretches Sb–O"}, {"frequency_cm-1": 625, "symmetry": "Au", "allowed_in": "infrared", "gruneisen_parameter": 1.92, "slope_cm-1_per_GPa": 7.8, "kinetic_energy_and_motion": "O 94%; stretches Sb–O"}, {"frequency_cm-1": 633, "symmetry": "Au", "allowed_in": "infrared", "gruneisen_parameter": 1.98, "slope_cm-1_per_GPa": 8.2, "kinetic_energy_and_motion": "O 93%; stretches Sb–O"}, {"frequency_cm-1": 635, "symmetry": "Bu", "allowed_in": "infrared", "gruneisen_parameter": 1.95, "slope_cm-1_per_GPa": 8.1, "kinetic_energy_and_motion": "O 94%; stretches Sb–O"}, {"frequency_cm-1": 637, "symmetry": "Au", "allowed_in": "infrared", "gruneisen_parameter": 1.92, "slope_cm-1_per_GPa": 8.0, "kinetic_energy_and_motion": "O 94%; stretches Sb–O"}, {"frequency_cm-1": 641, "symmetry": "Bu", "allowed_in": "infrared", "gruneisen_parameter": 1.88, "slope_cm-1_per_GPa": 7.9, "kinetic_energy_and_motion": "O 94%; stretches Sb–O"}, {"frequency_cm-1": 693, "symmetry": "Bg", "allowed_in": "Raman", "gruneisen_parameter": 1.57, "slope_cm-1_per_GPa": 7.1, "kinetic_energy_and_motion": "O 99%; stretches Sb–O"}, {"frequency_cm-1": 723, "symmetry": "Bg", "allowed_in": "Raman", "gruneisen_parameter": 1.52, "slope_cm-1_per_GPa": 7.2, "kinetic_energy_and_motion": "O 100%; stretches Sb–O"}, {"frequency_cm-1": 740, "symmetry": "Ag", "allowed_in": "Raman", "gruneisen_parameter": 1.52, "slope_cm-1_per_GPa": 7.3, "kinetic_energy_and_motion": "O 100%; stretches Sb–O"}], "bulk_modulus_GPa": 153, "percent_change_of_axes_for_1_percent_of_volume": {"a": 0.3, "b": 0.36, "c": 0.32}}, "ground_state": {"method": "r²SCAN", "program": "dft", "energy_above_hull_meV_per_atom": 0, "magnetic_order": "none"}, "notes_on_the_results": {"notes": ["A separate calculation of its harmonic spectrum, by frozen waves, found no imaginary mode at its own wavevectors.", "The remaining notes are on the crystal's structure and ground state.", "Learned potentials relaxed some other structures of this formula and put them higher, and DFT didn't calculate them, so one may still be lower."]}, "run_times": {"this_property": ["r²SCAN relaxation in a fixed cell, 7 runs (20 atoms, 150 k-points): from 12 s (1 step) to 21 s (4 steps) on 16 vCPUs (AMD EPYC), summing to 1.9 min.", "r²SCAN DFPT Γ-point phonons with their ground state, 3 runs (20 atoms, 60 k-points): 35 to 66 s each on 16 vCPUs, summing to 2.3 min.", "Together these used 67 vCPU-minutes."]}}